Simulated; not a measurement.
{"formula": "Cs2HfF6", "space_group": "P-3m1", "property": "the optical frequencies, with the atoms that move in each", "method": {"name": "lattice dynamics at Γ, starting from the crystal as relaxed in vdW-DF3-opt2", "program": "VASP 6.6.1", "run_in": "vdW-DF3-opt2", "as_run": ["VASP calculated the vibrations at Γ from displacements in vdW-DF3-opt2, for the relaxed crystal."], "in_general": "The harmonic frequencies at the zone centre of the primitive cell are calculated in the ground state's own method and magnetic order, for a metal or an insulator. They leave out the longitudinal shift, anharmonicity and the rest of the zone, so they can't show that a crystal is stable. Against 15 or more crystals' measurements, r²SCAN's and HSE06's highest frequency was typically 2 or 3% off, more if soft. Our DFT code gives the force constants, or VASP the forces on displaced atoms, from which our own scripts take them. The scripts impose the crystal's symmetry and the acoustic sum rule, and find the modes."}, "notes": ["VASP calculated the vibrations at Γ from displacements in vdW-DF3-opt2, for the relaxed crystal."], "structure": {"cell": {"a": 6.349, "c": 4.944}, "sites": [["Cs", "2d", "1/3", "2/3", 0.3005], ["Hf", "1a", 0, 0, 0], ["F", "6i", 0.1528, 0.8472, 0.7755]], "relaxed_in": "vdW-DF3-opt2", "starting_structure": "a measured one from the Crystallography Open Database"}, "values": {"lowest_optical_vibration_at_Γ_in_cm⁻¹": 60, "highest_vibration_at_Γ_without_the_longitudinal_shift_in_cm⁻¹": 577}, "notes_on_the_results": {"notes": ["Optical vibrations at Γ in cm⁻¹, each with the element that has the largest share of its kinetic energy: 60 (100% Cs), 69 (×2, 66% Cs), 70 (52% Cs), 74 (100% F), 81 (×2, 66% F), 83 (×2, 52% Cs), 139 (×2, 100% F), 156 (100% F), 160 (76% F), 196 (×2, 73% F), 231 (×2, 100% F), 243 (100% F), 464 (86% F), 469 (×2, 84% F), 474 (×2, 100% F), 577 (100% F). In a polar crystal these are the transverse frequencies.", "Each element's frequency in cm⁻¹, if one of its atoms moved in every primitive cell, all in step, with the other atoms held, as a root mean square over sites and directions: Cs 64, Hf 209 and F 304. The root mean square of all the frequencies at Γ, with the three acoustic ones as zero, is 259 cm⁻¹."]}, "run_times": {"this_calculation": ["VASP, vdW-DF3-opt2 forces in one displaced cell for Γ phonons, 7 runs (9 atoms, 80 k-points): 76 s to 3.5 min each on 16 vCPUs, summing to 16 min."]}}